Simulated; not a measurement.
{"material": "amorphous ScTaO₄ on 4H-SiC", "family": "amorphous insulators on GaN and silicon carbide", "design": {"channel": "4H-SiC", "host": "Sc", "guest": "Ta", "share": 0.5, "nitrogen": 0}, "what": "one periodic stack of amorphous ScTaO₄ and 4H-SiC(0001), with two interfaces", "formula": "Sc16Ta16C120H24O76Si120", "method": "Quenched from the melt with the learned potential PET-MAD, and partly relaxed in r²SCAN with the channel's inner planes held. The barriers use this stack's line-up, HSE06 edges for the channel, and dielectric-dependent PBE0 edges for the vibrating glass. The channel is two mirrored halves, whose backs are capped with hydrogen and face each other across a gap.", "check_against_measurements": {"summary": "Barriers for holes were compared with 18 photoemission values from three groups, mostly of simple oxides on GaN. A change of insulator within one group's values was 0.63 eV off, against 1.03 eV for predicting no change, but among the metal oxides alone it was hardly better than predicting no change. Barriers for electrons failed the same check (1.6 eV off, no better than no change), and oxynitrides, the interface's own dipole and the other properties are unchecked.", "properties": {"barrier for holes": {"bar": "missed, with an error in a change of 0.63 eV, where 0.5 was allowed and predicting no change gives 1.03", "least_change_taken_as_resolved": "0.65 eV"}}, "failed": {"barrier for electrons": "an error in a change of 1.63 eV, against a bar of 0.50 and 1.60 for predicting no change"}}, "known_limit": "Against 12 measured cases on GaN and SiC, ten of this method's conduction edges were within about 0.8 eV, as often high as low. MgO's was about 3 eV too low, and that of an oxide of Al and Ti 1.5 eV too high. So a change in the barrier for electrons between insulators was no better than predicting none.", "caveats": ["By our own rule, a cell is partly crystallised if its cations' strongest Bragg peak is over half a perfect crystal's. Glassy ones have 0.15 to 0.4 of it, and some lie between.", "The hybrid's gaps of these glasses can miss those of real films by about 2 eV either way. Silica's is 9.9 eV against a measured 8.9 (Afanas'ev and Stesmans, 2000), and MgO's barriers on GaN are 2.3 eV for holes and 0.1 for electrons, against a measured 1.2 and 2.8 (Supardan and colleagues, 2019)."], "quench_ps": 13.8, "partly_crystallised": false, "strongest_bragg_peak_of_the_cations": 0.338, "barriers_ev": {"electrons": 0.585, "holes": 2.025}, "r2scan_gap_at_one_k_point_ev": 2.737, "largest_force_left_ev_angstrom": 0.096, "structure_from_learned_potential": {"lattice_angstrom": [[9.228, 5.328, 0.0], [-9.228, 5.328, 0.0], [0.0, 0.0, 43.745]], "sites_fractional": [["Si", 0.0004, 0.5024, 0.6254], ["Si", 0.1681, 0.8357, 0.6239], ["Si", 0.0011, 0.0026, 0.627], ["Si", 0.1727, 0.3398, 0.6283], ["Si", 0.3329, 0.6691, 0.6249], ["Si", 0.3405, 0.1664, 0.6305], ["Si", 0.4986, 0.4987, 0.6273], ["Si", 0.6653, 0.8329, 0.6263], ["Si", 0.4998, 0.9968, 0.6267], ["Si", 0.6692, 0.3365, 0.6259], ["Si", 0.8345, 0.669, 0.6256], ["Si", 0.8362, 0.1725, 0.6275], ["C", 0.1662, 0.6672, 0.611], ["C", 0.3363, 0.002, 0.6123], ["C", 0.1717, 0.1693, 0.6147], ["C", 0.3361, 0.5031, 0.612], ["C", 0.5012, 0.834, 0.6111], ["C", 0.5007, 0.3337, 0.6129], ["C", 0.6663, 0.6665, 0.6126], ["C", 0.8334, 0.0027, 0.6134], ["C", 0.6671, 0.1674, 0.613], ["C", 0.8345, 0.5024, 0.6112], ["C", 0.9999, 0.8361, 0.6117], ["C", 0.0035, 0.336, 0.6127], ["Si", 0.1664, 0.6664, 0.5683], ["Si", 0.3342, 0.0012, 0.5691], ["Si", 0.1682, 0.1673, 0.5702], ["Si", 0.3339, 0.5002, 0.569], ["Si", 0.5003, 0.8335, 0.5685], ["Si", 0.4995, 0.333, 0.5695], ["Si", 0.6661, 0.6663, 0.5691], ["Si", 0.8333, 0.0007, 0.5694], ["Si", 0.6666, 0.1666, 0.5693], ["Si", 0.8333, 0.5003, 0.5685], ["Si", 0.9997, 0.834, 0.5686], ["Si", 0.0007, 0.3336, 0.5693], ["C", 0.1667, 0.5, 0.5546], ["C", 0.3333, 0.8333, 0.5546], ["C", 0.1667, 1.0, 0.5546], ["C", 0.3333, 0.3333, 0.5546], ["C", 0.5, 0.6667, 0.5546], ["C", 0.5, 0.1667, 0.5546], ["C", 0.6667, 0.5, 0.5546], ["C", 0.8333, 0.8333, 0.5546], ["C", 0.6667, 1.0, 0.5546], ["C", 0.8333, 0.3333, 0.5546], ["C", 0.0, 0.6667, 0.5546], ["C", 0.0, 0.1667, 0.5546], ["Si", 0.1667, 0.5, 0.5113], ["Si", 0.3333, 0.8333, 0.5113], ["Si", 0.1667, 1.0, 0.5113], ["Si", 0.3333, 0.3333, 0.5113], ["Si", 0.5, 0.6667, 0.5113], ["Si", 0.5, 0.1667, 0.5113], ["Si", 0.6667, 0.5, 0.5113], ["Si", 0.8333, 0.8333, 0.5113], ["Si", 0.6667, 1.0, 0.5113], ["Si", 0.8333, 0.3333, 0.5113], ["Si", 0.0, 0.6667, 0.5113], ["Si", 0.0, 0.1667, 0.5113], ["C", 0.1667, 0.6667, 0.4969], ["C", 0.3333, 0.0, 0.4969], ["C", 0.1667, 0.1667, 0.4969], ["C", 0.3333, 0.5, 0.4969], ["C", 0.5, 0.8333, 0.4969], ["C", 0.5, 0.3333, 0.4969], ["C", 0.6667, 0.6667, 0.4969], ["C", 0.8333, 0.0, 0.4969], ["C", 0.6667, 0.1667, 0.4969], ["C", 0.8333, 0.5, 0.4969], ["C", 0.0, 0.8333, 0.4969], ["C", 0.0, 0.3333, 0.4969], ["Si", 0.1667, 0.6667, 0.4538], ["Si", 0.3333, 0.0, 0.4538], ["Si", 0.1667, 0.1667, 0.4538], ["Si", 0.3333, 0.5, 0.4538], ["Si", 0.5, 0.8333, 0.4538], ["Si", 0.5, 0.3333, 0.4538], ["Si", 0.6667, 0.6667, 0.4538], ["Si", 0.8333, 0.0, 0.4538], ["Si", 0.6667, 0.1667, 0.4538], ["Si", 0.8333, 0.5, 0.4538], ["Si", 0.0, 0.8333, 0.4538], ["Si", 0.0, 0.3333, 0.4538], ["C", 1.0, 0.5, 0.4395], ["C", 0.1667, 0.8333, 0.4395], ["C", 0.0, 0.0, 0.4395], ["C", 0.1667, 0.3333, 0.4395], ["C", 0.3333, 0.6667, 0.4395], ["C", 0.3333, 0.1667, 0.4395], ["C", 0.5, 0.5, 0.4395], ["C", 0.6667, 0.8333, 0.4395], ["C", 0.5, 1.0, 0.4395], ["C", 0.6667, 0.3333, 0.4395], ["C", 0.8333, 0.6667, 0.4395], ["C", 0.8333, 0.1667, 0.4395], ["Si", 1.0, 0.5, 0.3962], ["Si", 0.1667, 0.8333, 0.3962], ["Si", 0.0, 0.0, 0.3962], ["Si", 0.1667, 0.3333, 0.3962], ["Si", 0.3333, 0.6667, 0.3962], ["Si", 0.3333, 0.1667, 0.3962], ["Si", 0.5, 0.5, 0.3962], ["Si", 0.6667, 0.8333, 0.3962], ["Si", 0.5, 1.0, 0.3962], ["Si", 0.6667, 0.3333, 0.3962], ["Si", 0.8333, 0.6667, 0.3962], ["Si", 0.8333, 0.1667, 0.3962], ["C", 0.1667, 0.6667, 0.3818], ["C", 0.3333, 0.0, 0.3818], ["C", 0.1667, 0.1667, 0.3818], ["C", 0.3333, 0.5, 0.3818], ["C", 0.5, 0.8333, 0.3818], ["C", 0.5, 0.3333, 0.3818], ["C", 0.6667, 0.6667, 0.3818], ["C", 0.8333, 0.0, 0.3818], ["C", 0.6667, 0.1667, 0.3818], ["C", 0.8333, 0.5, 0.3818], ["C", 0.0, 0.8333, 0.3818], ["C", 0.0, 0.3333, 0.3818], ["H", 0.1667, 0.6667, 0.3573], ["H", 0.3333, 0.0, 0.3573], ["H", 0.1667, 0.1667, 0.3573], ["H", 0.3333, 0.5, 0.3573], ["H", 0.5, 0.8333, 0.3573], ["H", 0.5, 0.3333, 0.3573], ["H", 0.6667, 0.6667, 0.3573], ["H", 0.8333, 0.0, 0.3573], ["H", 0.6667, 0.1667, 0.3573], ["H", 0.8333, 0.5, 0.3573], ["H", 0.0, 0.8333, 0.3573], ["H", 0.0, 0.3333, 0.3573], ["Si", 0.9957, 0.5028, 0.9992], ["Si", 0.1694, 0.8392, 0.0013], ["Si", 0.9972, 0.0042, 0.0003], ["Si", 0.1669, 0.3378, 0.9987], ["Si", 0.3355, 0.6712, 0.9999], ["Si", 0.3342, 0.1695, 0.0011], ["Si", 0.5001, 0.5045, 0.0003], ["Si", 0.6685, 0.8397, 0.9992], ["Si", 0.4993, 0.0048, 0.0005], ["Si", 0.6679, 0.3394, 0.9991], ["Si", 0.8316, 0.6689, 0.001], ["Si", 0.833, 0.1684, 0.9996], ["C", 0.1662, 0.6688, 0.0134], ["C", 0.3339, 0.0036, 0.0157], ["C", 0.1663, 0.1697, 0.0138], ["C", 0.3335, 0.5038, 0.0141], ["C", 0.5017, 0.838, 0.0139], ["C", 0.5007, 0.3373, 0.0143], ["C", 0.6664, 0.6718, 0.0142], ["C", 0.8322, 0.0032, 0.0149], ["C", 0.6675, 0.1716, 0.0135], ["C", 0.832, 0.5033, 0.0149], ["C", 0.9998, 0.8366, 0.0142], ["C", 0.9989, 0.3367, 0.0133], ["Si", 0.1664, 0.6666, 0.0572], ["Si", 0.3335, 0.0006, 0.0582], ["Si", 0.1665, 0.1672, 0.0573], ["Si", 0.3332, 0.5006, 0.0573], ["Si", 0.5006, 0.8341, 0.0573], ["Si", 0.5004, 0.3341, 0.0575], ["Si", 0.6665, 0.6677, 0.0575], ["Si", 0.8329, 0.0004, 0.0577], ["Si", 0.667, 0.1678, 0.0571], ["Si", 0.8329, 0.5002, 0.0577], ["Si", 0.9999, 0.834, 0.0576], ["Si", 0.9997, 0.3339, 0.057], ["C", 0.1667, 0.5, 0.0718], ["C", 0.3333, 0.8333, 0.0718], ["C", 0.1667, 1.0, 0.0718], ["C", 0.3333, 0.3333, 0.0718], ["C", 0.5, 0.6667, 0.0718], ["C", 0.5, 0.1667, 0.0718], ["C", 0.6667, 0.5, 0.0718], ["C", 0.8333, 0.8333, 0.0718], ["C", 0.6667, 1.0, 0.0718], ["C", 0.8333, 0.3333, 0.0718], ["C", 0.0, 0.6667, 0.0718], ["C", 0.0, 0.1667, 0.0718], ["Si", 0.1667, 0.5, 0.1151], ["Si", 0.3333, 0.8333, 0.1151], ["Si", 0.1667, 1.0, 0.1151], ["Si", 0.3333, 0.3333, 0.1151], ["Si", 0.5, 0.6667, 0.1151], ["Si", 0.5, 0.1667, 0.1151], ["Si", 0.6667, 0.5, 0.1151], ["Si", 0.8333, 0.8333, 0.1151], ["Si", 0.6667, 1.0, 0.1151], ["Si", 0.8333, 0.3333, 0.1151], ["Si", 0.0, 0.6667, 0.1151], ["Si", 0.0, 0.1667, 0.1151], ["C", 0.1667, 0.6667, 0.1295], ["C", 0.3333, 0.0, 0.1295], ["C", 0.1667, 0.1667, 0.1295], ["C", 0.3333, 0.5, 0.1295], ["C", 0.5, 0.8333, 0.1295], ["C", 0.5, 0.3333, 0.1295], ["C", 0.6667, 0.6667, 0.1295], ["C", 0.8333, 0.0, 0.1295], ["C", 0.6667, 0.1667, 0.1295], ["C", 0.8333, 0.5, 0.1295], ["C", 0.0, 0.8333, 0.1295], ["C", 0.0, 0.3333, 0.1295], ["Si", 0.1667, 0.6667, 0.1727], ["Si", 0.3333, 0.0, 0.1727], ["Si", 0.1667, 0.1667, 0.1727], ["Si", 0.3333, 0.5, 0.1727], ["Si", 0.5, 0.8333, 0.1727], ["Si", 0.5, 0.3333, 0.1727], ["Si", 0.6667, 0.6667, 0.1727], ["Si", 0.8333, 0.0, 0.1727], ["Si", 0.6667, 0.1667, 0.1727], ["Si", 0.8333, 0.5, 0.1727], ["Si", 0.0, 0.8333, 0.1727], ["Si", 0.0, 0.3333, 0.1727], ["C", 1.0, 0.5, 0.1869], ["C", 0.1667, 0.8333, 0.1869], ["C", 0.0, 0.0, 0.1869], ["C", 0.1667, 0.3333, 0.1869], ["C", 0.3333, 0.6667, 0.1869], ["C", 0.3333, 0.1667, 0.1869], ["C", 0.5, 0.5, 0.1869], ["C", 0.6667, 0.8333, 0.1869], ["C", 0.5, 1.0, 0.1869], ["C", 0.6667, 0.3333, 0.1869], ["C", 0.8333, 0.6667, 0.1869], ["C", 0.8333, 0.1667, 0.1869], ["Si", 1.0, 0.5, 0.2302], ["Si", 0.1667, 0.8333, 0.2302], ["Si", 0.0, 0.0, 0.2302], ["Si", 0.1667, 0.3333, 0.2302], ["Si", 0.3333, 0.6667, 0.2302], ["Si", 0.3333, 0.1667, 0.2302], ["Si", 0.5, 0.5, 0.2302], ["Si", 0.6667, 0.8333, 0.2302], ["Si", 0.5, 1.0, 0.2302], ["Si", 0.6667, 0.3333, 0.2302], ["Si", 0.8333, 0.6667, 0.2302], ["Si", 0.8333, 0.1667, 0.2302], ["C", 0.1667, 0.6667, 0.2446], ["C", 0.3333, 0.0, 0.2446], ["C", 0.1667, 0.1667, 0.2446], ["C", 0.3333, 0.5, 0.2446], ["C", 0.5, 0.8333, 0.2446], ["C", 0.5, 0.3333, 0.2446], ["C", 0.6667, 0.6667, 0.2446], ["C", 0.8333, 0.0, 0.2446], ["C", 0.6667, 0.1667, 0.2446], ["C", 0.8333, 0.5, 0.2446], ["C", 0.0, 0.8333, 0.2446], ["C", 0.0, 0.3333, 0.2446], ["H", 0.1667, 0.6667, 0.2691], ["H", 0.3333, 0.0, 0.2691], ["H", 0.1667, 0.1667, 0.2691], ["H", 0.3333, 0.5, 0.2691], ["H", 0.5, 0.8333, 0.2691], ["H", 0.5, 0.3333, 0.2691], ["H", 0.6667, 0.6667, 0.2691], ["H", 0.8333, 0.0, 0.2691], ["H", 0.6667, 0.1667, 0.2691], ["H", 0.8333, 0.5, 0.2691], ["H", 0.0, 0.8333, 0.2691], ["H", 0.0, 0.3333, 0.2691], ["O", 0.5935, 0.047, 0.7852], ["O", 0.5161, 0.459, 0.8643], ["Sc", 0.9586, 0.8241, 0.8715], ["Sc", 0.2471, 0.1443, 0.8789], ["O", 0.44, 0.6221, 0.7136], ["Sc", 0.0284, 0.0054, 0.8107], ["O", 0.5087, 0.5102, 0.9628], ["O", 0.0528, 0.735, 0.7685], ["O", 0.9962, 0.1468, 0.9099], ["O", 0.3353, 0.7007, 0.8705], ["O", 0.1484, 0.6736, 0.7145], ["Ta", 0.0269, 0.6926, 0.6898], ["O", 0.8144, 0.9343, 0.7946], ["O", 0.991, 0.5098, 0.6632], ["O", 0.9937, 0.3705, 0.7228], ["O", 0.1692, 0.3424, 0.9623], ["O", 0.9887, 0.9959, 0.6644], ["O", 0.3653, 0.1625, 0.6674], ["O", 0.6728, 0.505, 0.9158], ["Ta", 0.3645, 0.5837, 0.7726], ["O", 0.8151, 0.4283, 0.7686], ["O", 0.4849, 0.6452, 0.9074], ["O", 0.0563, 0.0282, 0.8563], ["O", 0.1716, 0.9855, 0.9123], ["O", 0.8358, 0.8498, 0.912], ["Sc", 0.4709, 0.0889, 0.6992], ["O", 0.3856, 0.1777, 0.8429], ["Sc", 0.6676, 0.4995, 0.6888], ["Sc", 0.4852, 0.3429, 0.9335], ["Ta", 0.5535, 0.3564, 0.8361], ["O", 0.5702, 0.2735, 0.7943], ["O", 0.7549, 0.6524, 0.767], ["O", 0.8357, 0.6661, 0.6635], ["Sc", 0.038, 0.5505, 0.7537], ["O", 0.9794, 0.9956, 0.9629], ["O", 0.1009, 0.2169, 0.8047], ["O", 0.3072, 0.5265, 0.8146], ["Ta", 0.9807, 0.0053, 0.7076], ["Ta", 0.1551, 0.9245, 0.7559], ["O", 0.0411, 0.0196, 0.7559], ["O", 0.8461, 0.1556, 0.762], ["O", 0.1784, 0.8577, 0.9636], ["Ta", 0.2099, 0.7208, 0.8438], ["O", 0.881, 0.2352, 0.8389], ["Sc", 0.0598, 0.2503, 0.7573], ["Sc", 0.1551, 0.3422, 0.9178], ["O", 0.5526, 0.4137, 0.7284], ["O", 0.3216, 0.0151, 0.732], ["Sc", 0.0065, 0.8438, 0.9395], ["O", 0.7977, 0.9514, 0.7187], ["Sc", 0.4246, 0.5769, 0.858], ["O", 0.1586, 0.8254, 0.661], ["O", 0.8801, 0.7721, 0.8286], ["O", 0.6763, 0.2209, 0.7149], ["Ta", 0.8394, 0.4915, 0.9299], ["Ta", 0.4905, 0.7855, 0.69], ["Sc", 0.4348, 0.0429, 0.8097], ["O", 0.3337, 0.6834, 0.6623], ["Ta", 0.6528, 0.4519, 0.7661], ["O", 0.0599, 0.5315, 0.837], ["Sc", 0.3154, 0.3992, 0.7007], ["O", 0.7174, 0.054, 0.9001], ["O", 0.4968, 0.9776, 0.664], ["O", 0.3552, 0.8686, 0.912], ["O", 0.6783, 0.8461, 0.961], ["O", 0.7199, 0.3665, 0.852], ["O", 0.8553, 0.5222, 0.7103], ["O", 0.9723, 0.5042, 0.9621], ["O", 0.8234, 0.3454, 0.9043], ["O", 0.1938, 0.3639, 0.6648], ["O", 0.599, 0.73, 0.8378], ["Sc", 0.6566, 0.6727, 0.9334], ["O", 0.9557, 0.6728, 0.9096], ["O", 0.348, 0.1674, 0.9635], ["O", 0.5189, 0.9188, 0.7205], ["O", 0.6828, 0.3487, 0.6637], ["O", 0.8452, 0.198, 0.6649], ["O", 0.5765, 0.084, 0.8481], ["O", 0.4845, 0.0077, 0.9635], ["O", 0.8312, 0.6704, 0.9629], ["O", 0.1612, 0.5338, 0.9142], ["O", 0.6487, 0.8223, 0.664], ["O", 0.3135, 0.3054, 0.9091], ["O", 0.0419, 0.4036, 0.7852], ["Ta", 0.3502, 0.0155, 0.9343], ["Ta", 0.3394, 0.6886, 0.9192], ["O", 0.5594, 0.7371, 0.7739], ["O", 0.4983, 0.4898, 0.6653], ["O", 0.2853, 0.4069, 0.7507], ["O", 0.3283, 0.829, 0.8129], ["Ta", 0.739, 0.2005, 0.8695], ["Sc", 0.7744, 0.2404, 0.7911], ["Sc", 0.6744, 0.9583, 0.7568], ["O", 0.8289, 0.1486, 0.9622], ["O", 0.1943, 0.3766, 0.8637], ["O", 0.1424, 0.831, 0.8607], ["O", 0.0228, 0.8477, 0.7136], ["Ta", 0.0949, 0.3683, 0.8276], ["O", 0.221, 0.0071, 0.795], ["O", 0.1152, 0.2013, 0.7134], ["O", 0.4633, 0.1679, 0.9083], ["Ta", 0.8305, 0.0254, 0.9301], ["Ta", 0.8494, 0.3337, 0.6949], ["Ta", 0.7135, 0.7396, 0.8051], ["O", 0.5696, 0.4992, 0.8039], ["O", 0.2586, 0.6616, 0.7631], ["O", 0.674, 0.3552, 0.9616], ["O", 0.347, 0.6837, 0.9625]]}, "structure_after_r2scan": {"lattice_angstrom": [[9.228, 5.328, 0.0], [-9.228, 5.328, 0.0], [0.0, 0.0, 43.745]], "sites_fractional": [["Si", 0.9986, 0.4977, 0.6251], ["Si", 0.1662, 0.8315, 0.6244], ["Si", 0.998, 0.9975, 0.627], ["Si", 0.1709, 0.3352, 0.6282], ["Si", 0.3316, 0.6658, 0.6249], ["Si", 0.3376, 0.1632, 0.6303], ["Si", 0.4977, 0.4949, 0.6268], ["Si", 0.6631, 0.8286, 0.6259], ["Si", 0.4985, 0.9935, 0.6266], ["Si", 0.6674, 0.3325, 0.6258], ["Si", 0.8326, 0.6648, 0.6257], ["Si", 0.8341, 0.1678, 0.627], ["C", 0.1648, 0.6639, 0.6112], ["C", 0.3341, 0.9985, 0.6127], ["C", 0.1687, 0.165, 0.6147], ["C", 0.3344, 0.4997, 0.6122], ["C", 0.4995, 0.8307, 0.611], ["C", 0.4992, 0.3299, 0.6127], ["C", 0.6654, 0.6634, 0.6124], ["C", 0.8315, 0.9988, 0.6132], ["C", 0.6657, 0.1641, 0.6128], ["C", 0.833, 0.4987, 0.6112], ["C", 0.9987, 0.8325, 0.6118], ["C", 0.0021, 0.3322, 0.6127], ["Si", 0.1662, 0.6658, 0.5684], ["Si", 0.3337, 0.0005, 0.5693], ["Si", 0.1676, 0.1664, 0.5702], ["Si", 0.3337, 0.4998, 0.5691], ["Si", 0.4999, 0.833, 0.5685], ["Si", 0.4993, 0.3322, 0.5694], ["Si", 0.6661, 0.6657, 0.569], ["Si", 0.8329, 0.0, 0.5693], ["Si", 0.6662, 0.166, 0.5692], ["Si", 0.833, 0.4998, 0.5685], ["Si", 0.9995, 0.8333, 0.5688], ["Si", 0.0007, 0.3331, 0.5692], ["C", 0.1667, 0.5, 0.5546], ["C", 0.3333, 0.8333, 0.5546], ["C", 0.1667, 1.0, 0.5546], ["C", 0.3333, 0.3333, 0.5546], ["C", 0.5, 0.6667, 0.5546], ["C", 0.5, 0.1667, 0.5546], ["C", 0.6667, 0.5, 0.5546], ["C", 0.8333, 0.8333, 0.5546], ["C", 0.6667, 1.0, 0.5546], ["C", 0.8333, 0.3333, 0.5546], ["C", 0.0, 0.6667, 0.5546], ["C", 0.0, 0.1667, 0.5546], ["Si", 0.1667, 0.5, 0.5113], ["Si", 0.3333, 0.8333, 0.5113], ["Si", 0.1667, 1.0, 0.5113], ["Si", 0.3333, 0.3333, 0.5113], ["Si", 0.5, 0.6667, 0.5113], ["Si", 0.5, 0.1667, 0.5113], ["Si", 0.6667, 0.5, 0.5113], ["Si", 0.8333, 0.8333, 0.5113], ["Si", 0.6667, 1.0, 0.5113], ["Si", 0.8333, 0.3333, 0.5113], ["Si", 0.0, 0.6667, 0.5113], ["Si", 0.0, 0.1667, 0.5113], ["C", 0.1667, 0.6667, 0.4969], ["C", 0.3333, 0.0, 0.4969], ["C", 0.1667, 0.1667, 0.4969], ["C", 0.3333, 0.5, 0.4969], ["C", 0.5, 0.8333, 0.4969], ["C", 0.5, 0.3333, 0.4969], ["C", 0.6667, 0.6667, 0.4969], ["C", 0.8333, 0.0, 0.4969], ["C", 0.6667, 0.1667, 0.4969], ["C", 0.8333, 0.5, 0.4969], ["C", 0.0, 0.8333, 0.4969], ["C", 0.0, 0.3333, 0.4969], ["Si", 0.1667, 0.6667, 0.4538], ["Si", 0.3333, 0.0, 0.4538], ["Si", 0.1667, 0.1667, 0.4538], ["Si", 0.3333, 0.5, 0.4538], ["Si", 0.5, 0.8333, 0.4538], ["Si", 0.5, 0.3333, 0.4538], ["Si", 0.6667, 0.6667, 0.4538], ["Si", 0.8333, 0.0, 0.4538], ["Si", 0.6667, 0.1667, 0.4538], ["Si", 0.8333, 0.5, 0.4538], ["Si", 0.0, 0.8333, 0.4538], ["Si", 0.0, 0.3333, 0.4538], ["C", 1.0, 0.5, 0.4395], ["C", 0.1667, 0.8333, 0.4395], ["C", 0.0, 0.0, 0.4395], ["C", 0.1667, 0.3333, 0.4395], ["C", 0.3333, 0.6667, 0.4395], ["C", 0.3333, 0.1667, 0.4395], ["C", 0.5, 0.5, 0.4395], ["C", 0.6667, 0.8333, 0.4395], ["C", 0.5, 1.0, 0.4395], ["C", 0.6667, 0.3333, 0.4395], ["C", 0.8333, 0.6667, 0.4395], ["C", 0.8333, 0.1667, 0.4395], ["Si", 1.0, 0.5, 0.3962], ["Si", 0.1667, 0.8333, 0.3962], ["Si", 0.0, 0.0, 0.3962], ["Si", 0.1667, 0.3333, 0.3962], ["Si", 0.3333, 0.6667, 0.3962], ["Si", 0.3333, 0.1667, 0.3962], ["Si", 0.5, 0.5, 0.3962], ["Si", 0.6667, 0.8333, 0.3962], ["Si", 0.5, 1.0, 0.3962], ["Si", 0.6667, 0.3333, 0.3962], ["Si", 0.8333, 0.6667, 0.3962], ["Si", 0.8333, 0.1667, 0.3962], ["C", 0.1667, 0.6667, 0.3818], ["C", 0.3333, 0.0, 0.3818], ["C", 0.1667, 0.1667, 0.3818], ["C", 0.3333, 0.5, 0.3818], ["C", 0.5, 0.8333, 0.3818], ["C", 0.5, 0.3333, 0.3818], ["C", 0.6667, 0.6667, 0.3818], ["C", 0.8333, 0.0, 0.3818], ["C", 0.6667, 0.1667, 0.3818], ["C", 0.8333, 0.5, 0.3818], ["C", 0.0, 0.8333, 0.3818], ["C", 0.0, 0.3333, 0.3818], ["H", 0.1667, 0.6667, 0.3573], ["H", 0.3333, 0.0, 0.3573], ["H", 0.1667, 0.1667, 0.3573], ["H", 0.3333, 0.5, 0.3573], ["H", 0.5, 0.8333, 0.3573], ["H", 0.5, 0.3333, 0.3573], ["H", 0.6667, 0.6667, 0.3573], ["H", 0.8333, 0.0, 0.3573], ["H", 0.6667, 0.1667, 0.3573], ["H", 0.8333, 0.5, 0.3573], ["H", 0.0, 0.8333, 0.3573], ["H", 0.0, 0.3333, 0.3573], ["Si", 0.9957, 0.5004, 0.9993], ["Si", 0.1695, 0.8375, 0.0009], ["Si", 0.9975, 0.0014, 0.0002], ["Si", 0.1669, 0.3355, 0.9998], ["Si", 0.3348, 0.6684, 0.9999], ["Si", 0.3345, 0.167, 0.0007], ["Si", 0.4995, 0.5014, 0.0004], ["Si", 0.6683, 0.8373, 0.9994], ["Si", 0.4985, 0.0017, 0.0002], ["Si", 0.6681, 0.3373, 0.9993], ["Si", 0.8325, 0.667, 0.0007], ["Si", 0.8339, 0.166, 0.9994], ["C", 0.1662, 0.6671, 0.0131], ["C", 0.3339, 0.0016, 0.0155], ["C", 0.1666, 0.1671, 0.0138], ["C", 0.3338, 0.5021, 0.0144], ["C", 0.5012, 0.8356, 0.0138], ["C", 0.5005, 0.3348, 0.0142], ["C", 0.6667, 0.6695, 0.014], ["C", 0.8327, 0.0012, 0.0148], ["C", 0.6677, 0.169, 0.0131], ["C", 0.8324, 0.5015, 0.0149], ["C", 0.0002, 0.8347, 0.0142], ["C", 0.9987, 0.3347, 0.0135], ["Si", 0.1663, 0.6663, 0.0571], ["Si", 0.3334, 0.0003, 0.058], ["Si", 0.1665, 0.1665, 0.0573], ["Si", 0.3334, 0.5004, 0.0574], ["Si", 0.5005, 0.8337, 0.0573], ["Si", 0.5002, 0.3335, 0.0574], ["Si", 0.6666, 0.6673, 0.0574], ["Si", 0.833, 0.0001, 0.0576], ["Si", 0.667, 0.1672, 0.057], ["Si", 0.8329, 0.5, 0.0576], ["Si", 0.0, 0.8336, 0.0575], ["Si", 0.9993, 0.3334, 0.0571], ["C", 0.1667, 0.5, 0.0718], ["C", 0.3333, 0.8333, 0.0718], ["C", 0.1667, 1.0, 0.0718], ["C", 0.3333, 0.3333, 0.0718], ["C", 0.5, 0.6667, 0.0718], ["C", 0.5, 0.1667, 0.0718], ["C", 0.6667, 0.5, 0.0718], ["C", 0.8333, 0.8333, 0.0718], ["C", 0.6667, 1.0, 0.0718], ["C", 0.8333, 0.3333, 0.0718], ["C", 0.0, 0.6667, 0.0718], ["C", 0.0, 0.1667, 0.0718], ["Si", 0.1667, 0.5, 0.1151], ["Si", 0.3333, 0.8333, 0.1151], ["Si", 0.1667, 1.0, 0.1151], ["Si", 0.3333, 0.3333, 0.1151], ["Si", 0.5, 0.6667, 0.1151], ["Si", 0.5, 0.1667, 0.1151], ["Si", 0.6667, 0.5, 0.1151], ["Si", 0.8333, 0.8333, 0.1151], ["Si", 0.6667, 1.0, 0.1151], ["Si", 0.8333, 0.3333, 0.1151], ["Si", 0.0, 0.6667, 0.1151], ["Si", 0.0, 0.1667, 0.1151], ["C", 0.1667, 0.6667, 0.1295], ["C", 0.3333, 0.0, 0.1295], ["C", 0.1667, 0.1667, 0.1295], ["C", 0.3333, 0.5, 0.1295], ["C", 0.5, 0.8333, 0.1295], ["C", 0.5, 0.3333, 0.1295], ["C", 0.6667, 0.6667, 0.1295], ["C", 0.8333, 0.0, 0.1295], ["C", 0.6667, 0.1667, 0.1295], ["C", 0.8333, 0.5, 0.1295], ["C", 0.0, 0.8333, 0.1295], ["C", 0.0, 0.3333, 0.1295], ["Si", 0.1667, 0.6667, 0.1727], ["Si", 0.3333, 0.0, 0.1727], ["Si", 0.1667, 0.1667, 0.1727], ["Si", 0.3333, 0.5, 0.1727], ["Si", 0.5, 0.8333, 0.1727], ["Si", 0.5, 0.3333, 0.1727], ["Si", 0.6667, 0.6667, 0.1727], ["Si", 0.8333, 0.0, 0.1727], ["Si", 0.6667, 0.1667, 0.1727], ["Si", 0.8333, 0.5, 0.1727], ["Si", 0.0, 0.8333, 0.1727], ["Si", 0.0, 0.3333, 0.1727], ["C", 1.0, 0.5, 0.1869], ["C", 0.1667, 0.8333, 0.1869], ["C", 0.0, 0.0, 0.1869], ["C", 0.1667, 0.3333, 0.1869], ["C", 0.3333, 0.6667, 0.1869], ["C", 0.3333, 0.1667, 0.1869], ["C", 0.5, 0.5, 0.1869], ["C", 0.6667, 0.8333, 0.1869], ["C", 0.5, 1.0, 0.1869], ["C", 0.6667, 0.3333, 0.1869], ["C", 0.8333, 0.6667, 0.1869], ["C", 0.8333, 0.1667, 0.1869], ["Si", 1.0, 0.5, 0.2302], ["Si", 0.1667, 0.8333, 0.2302], ["Si", 0.0, 0.0, 0.2302], ["Si", 0.1667, 0.3333, 0.2302], ["Si", 0.3333, 0.6667, 0.2302], ["Si", 0.3333, 0.1667, 0.2302], ["Si", 0.5, 0.5, 0.2302], ["Si", 0.6667, 0.8333, 0.2302], ["Si", 0.5, 1.0, 0.2302], ["Si", 0.6667, 0.3333, 0.2302], ["Si", 0.8333, 0.6667, 0.2302], ["Si", 0.8333, 0.1667, 0.2302], ["C", 0.1667, 0.6667, 0.2446], ["C", 0.3333, 0.0, 0.2446], ["C", 0.1667, 0.1667, 0.2446], ["C", 0.3333, 0.5, 0.2446], ["C", 0.5, 0.8333, 0.2446], ["C", 0.5, 0.3333, 0.2446], ["C", 0.6667, 0.6667, 0.2446], ["C", 0.8333, 0.0, 0.2446], ["C", 0.6667, 0.1667, 0.2446], ["C", 0.8333, 0.5, 0.2446], ["C", 0.0, 0.8333, 0.2446], ["C", 0.0, 0.3333, 0.2446], ["H", 0.1667, 0.6667, 0.2691], ["H", 0.3333, 0.0, 0.2691], ["H", 0.1667, 0.1667, 0.2691], ["H", 0.3333, 0.5, 0.2691], ["H", 0.5, 0.8333, 0.2691], ["H", 0.5, 0.3333, 0.2691], ["H", 0.6667, 0.6667, 0.2691], ["H", 0.8333, 0.0, 0.2691], ["H", 0.6667, 0.1667, 0.2691], ["H", 0.8333, 0.5, 0.2691], ["H", 0.0, 0.8333, 0.2691], ["H", 0.0, 0.3333, 0.2691], ["O", 0.5777, 0.0197, 0.7863], ["O", 0.5016, 0.4375, 0.8645], ["Sc", 0.9374, 0.7943, 0.8708], ["Sc", 0.208, 0.1421, 0.8777], ["O", 0.4353, 0.6, 0.712], ["Sc", 0.0103, 0.9755, 0.8094], ["O", 0.5067, 0.5044, 0.9629], ["O", 0.0379, 0.712, 0.7691], ["O", 0.9984, 0.1323, 0.9093], ["O", 0.3249, 0.6837, 0.8703], ["O", 0.1387, 0.6613, 0.7158], ["Ta", 0.0214, 0.6764, 0.6891], ["O", 0.7982, 0.9031, 0.7936], ["O", 0.9882, 0.5, 0.6631], ["O", 0.9801, 0.3519, 0.7231], ["O", 0.1687, 0.3381, 0.9635], ["O", 0.9798, 0.9826, 0.6643], ["O", 0.358, 0.1607, 0.6677], ["O", 0.6716, 0.5021, 0.9157], ["Ta", 0.3485, 0.552, 0.7741], ["O", 0.7953, 0.3983, 0.7684], ["O", 0.4817, 0.6378, 0.9074], ["O", 0.0275, 0.9955, 0.855], ["O", 0.1764, 0.9871, 0.9114], ["O", 0.8319, 0.8407, 0.9121], ["Sc", 0.4586, 0.0762, 0.6984], ["O", 0.3568, 0.1553, 0.8442], ["Sc", 0.662, 0.4922, 0.689], ["Sc", 0.4822, 0.3382, 0.933], ["Ta", 0.5299, 0.3278, 0.8366], ["O", 0.5492, 0.2442, 0.7948], ["O", 0.7351, 0.619, 0.7668], ["O", 0.8319, 0.657, 0.6637], ["Sc", 0.0201, 0.5269, 0.7541], ["O", 0.9792, 0.9899, 0.9627], ["O", 0.0786, 0.1868, 0.8043], ["O", 0.2871, 0.4949, 0.8159], ["Ta", 0.9627, 0.9807, 0.7074], ["Ta", 0.1421, 0.9003, 0.755], ["O", 0.0278, 0.9957, 0.7555], ["O", 0.8285, 0.1274, 0.7616], ["O", 0.1772, 0.8558, 0.9632], ["Ta", 0.1941, 0.6951, 0.8438], ["O", 0.8608, 0.2118, 0.8401], ["Sc", 0.0429, 0.2255, 0.757], ["Sc", 0.1463, 0.3319, 0.9202], ["O", 0.5382, 0.3846, 0.7271], ["O", 0.3085, 0.9968, 0.7312], ["Sc", 0.0095, 0.8415, 0.9385], ["O", 0.776, 0.915, 0.7185], ["Sc", 0.4116, 0.5564, 0.859], ["O", 0.1552, 0.8163, 0.6616], ["O", 0.8589, 0.737, 0.828], ["O", 0.6659, 0.2003, 0.7141], ["Ta", 0.8365, 0.4846, 0.9304], ["Ta", 0.4871, 0.7684, 0.6903], ["Sc", 0.4172, 0.0157, 0.8107], ["O", 0.3309, 0.6778, 0.6624], ["Ta", 0.631, 0.4185, 0.7658], ["O", 0.0471, 0.503, 0.8379], ["Sc", 0.3086, 0.3742, 0.7002], ["O", 0.7142, 0.0448, 0.9012], ["O", 0.4945, 0.9735, 0.6639], ["O", 0.3499, 0.8598, 0.9115], ["O", 0.6793, 0.8436, 0.961], ["O", 0.7016, 0.3472, 0.8522], ["O", 0.8472, 0.5065, 0.7102], ["O", 0.9722, 0.4988, 0.962], ["O", 0.8194, 0.3387, 0.9042], ["O", 0.191, 0.3535, 0.6649], ["O", 0.58, 0.7023, 0.8368], ["Sc", 0.6539, 0.6666, 0.9342], ["O", 0.9543, 0.6651, 0.9097], ["O", 0.3484, 0.1634, 0.9631], ["O", 0.5047, 0.8969, 0.7208], ["O", 0.6798, 0.3427, 0.6637], ["O", 0.84, 0.1879, 0.6645], ["O", 0.5575, 0.0658, 0.8493], ["O", 0.4826, 0.0009, 0.9632], ["O", 0.8328, 0.6675, 0.9627], ["O", 0.1579, 0.5235, 0.9135], ["O", 0.6444, 0.8128, 0.6634], ["O", 0.3068, 0.2992, 0.9103], ["O", 0.02, 0.3738, 0.7858], ["Ta", 0.3538, 0.0138, 0.9333], ["Ta", 0.3355, 0.6805, 0.9191], ["O", 0.5417, 0.7087, 0.7734], ["O", 0.4981, 0.4827, 0.6646], ["O", 0.2737, 0.3809, 0.7507], ["O", 0.3112, 0.8012, 0.8125], ["Ta", 0.7202, 0.1847, 0.871], ["Sc", 0.7593, 0.2134, 0.7913], ["Sc", 0.6552, 0.9302, 0.757], ["O", 0.8341, 0.1467, 0.9617], ["O", 0.174, 0.3309, 0.8634], ["O", 0.1217, 0.802, 0.8596], ["O", 0.0097, 0.8274, 0.7134], ["Ta", 0.0736, 0.3369, 0.828], ["O", 0.2076, 0.9833, 0.7942], ["O", 0.0945, 0.1777, 0.7131], ["O", 0.4854, 0.1685, 0.9102], ["Ta", 0.8307, 0.0174, 0.9306], ["Ta", 0.8381, 0.3184, 0.6946], ["Ta", 0.6955, 0.7086, 0.8044], ["O", 0.5463, 0.4686, 0.8032], ["O", 0.2398, 0.6256, 0.7637], ["O", 0.6745, 0.3539, 0.9617], ["O", 0.3444, 0.6761, 0.9623]]}, "definitions": "The barrier for holes is the channel's valence edge less the insulator's, and that for electrons is the insulator's conduction edge less the channel's. By our own rule, the glass's valence edge passes over one filled level for every 20 anions, which in oxides usually puts it 0.2 to 0.7 eV under the highest, and with nitrogen can put it further. Its conduction edge passes over up to as many empty levels that are spread over fewer than ten atoms.", "run_times": ["r²SCAN and HSE06 on the channel's crystal (8 atoms): 8 s on 16 vCPUs (Intel Xeon).", "melt, quench and vibrations of the glass with PET-MAD, 6 runs (102 atoms): 1,487 to 1,581 s each on 4 vCPUs (AMD EPYC).", "r²SCAN relaxation of the glass in the DFT code, 6 runs (102 atoms): 207 to 460 s each on 16 vCPUs (AMD EPYC).", "levels of the glass in the DFT code, once with HSE06 and twice with dielectric-dependent PBE0, 6 runs (102 atoms): 228 to 411 s each on 16 vCPUs (AMD EPYC).", "melt and quench of the insulator on the channel with PET-MAD, 10 runs (276 atoms): 1,084 to 2,004 s each on 16 vCPUs (AMD EPYC).", "r²SCAN relaxation of the stack in the DFT code, 10 runs (372 atoms): 209 to 361 s each on 16 vCPUs (AMD EPYC)."]}